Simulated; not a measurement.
{"material": "Ba₀.₅Ca₀.₅HfO₃/Sr₀.₅Ca₀.₅ZrO₃ on Ba₀.₅Ca₀.₅HfO₃(001)", "family": "junctions of perovskite oxides", "design": {"substrate": "Ba0.5Ca0.5HfO3", "face": "001", "first": "Ba0.5Ca0.5HfO3", "second": "Sr0.5Ca0.5ZrO3"}, "junction": "Ba₀.₅Ca₀.₅HfO₃/Sr₀.₅Ca₀.₅ZrO₃ on Ba₀.₅Ca₀.₅HfO₃(001)", "structure": "perovskite", "substrate": "Ba₀.₅Ca₀.₅HfO₃", "face": "(001)", "method": {"program": "dft", "version": "0.2.0 for most permittivities and relaxations of superlattices", "settings": "PAW at 520 eV. Each layer is relaxed in r²SCAN as a strained bulk crystal. Its band edges are those of a dielectric-dependent hybrid, which is PBE0 with its share of exact exchange set once to the inverse of the layer's electronic permittivity in r²SCAN. r²SCAN adds the shifts from a finer k-mesh and from spin–orbit coupling. The potentials at the atoms of an r²SCAN superlattice line up the two layers, whose middles are held while the interfaces relax, and the barriers are the mean of its two interfaces'."}, "check_against_measurements": {"summary": "The barrier for holes was compared with five measured junctions (Schafranek et al., 2011; Treske et al., 2015; Baniecki et al., 2017; Kim et al., 2019; Hoffmann et al., 2026), which are too few for a verdict. Two of the five are photoemission values that their authors think 0.3 and 0.4 eV too small, and two more junctions were left out since laboratories disagree. Its mean error was 0.58 eV in a value, more than the measured values' mean size of 0.34 eV, and 0.43 eV in a change between two junctions, which beats predicting no change (0.73 eV) only through one of the five. Two barriers calculated as 1.1 eV were measured as 0.16 and 0.30 eV, and one calculated as −0.54 eV as 0.15 eV. HSE06, which hadn't been chosen beforehand, did better on the same five, with 0.37 eV in a value and 0.16 eV in a change. The barrier for electrons did worse than predicting no change, with a mean error of 1.2 eV on six junctions, whose values were derived from valence offsets and gaps, or from tunnelling fits that their authors call underestimates (Kim et al., 2017 and 2019; Cho et al., 2021). Alloys and the gaps are unchecked.", "properties": {"barrier for holes": {"bar": "missed, with too few cases, an error in a change of 0.43 eV, against a bar of 0.35 and 0.73 for predicting no change, and an error in a value of 0.58 eV, against a bar of 0.17", "least_change_taken_as_resolved": "0.75 eV"}}, "failed": {"barrier for electrons": "an error in a change of 0.83 eV, against a bar of 0.13 and 0.27 for predicting no change"}}, "warnings": "An alloy is one small ordered cell, the interfaces are undoped, and the atoms don't vibrate. Whether a layer could be grown, or would relax its strain, separate or take another structure, is untested. Each bulk layer keeps a centre of inversion, so a ferroelectric is calculated unpolarised. The superlattice's free planes can polarise. In five junctions with a titanate, barring their moves in the plane changed the r²SCAN line-up by up to 0.05 eV. Relaxed in the DFT code's r²SCAN, eleven alloys' lattice constants lay from 0.1% below to 0.8% above the interpolated ones, so an alloy's strains can be out by that much. Two B cations in equal amounts are in rock-salt order, whose gap may be far from a random alloy's. The layers share an AO plane at one interface and a BO₂ plane at the other, and the barriers are the mean of the two. Those planes leave no charge even where the cations' valences differ, so any electron gas is left out.", "definitions": "The barrier for electrons is the second layer's conduction edge less the first's, and that for holes is the first's valence edge less the second's. Of the four methods, the last is the result, and the only one that the check against measurements speaks of. The substrate only sets the lattice in the plane. Strain is positive under tension, against a lattice that in an alloy is interpolated linearly between calculated ones.", "barriers_from_the_first_layer_into_the_second_eV": {"r²SCAN": {"electrons": -0.072, "holes": -0.031}, "HSE06": {"electrons": -0.076, "holes": -0.021}, "dielectric-dependent hybrid": {"electrons": -0.083, "holes": -0.03}, "that hybrid with spin–orbit coupling": {"electrons": -0.054, "holes": -0.008}}, "calculated_alignment": "between straddling and staggered, as one barrier is under 0.1 eV", "layers": [{"material": "Ba₀.₅Ca₀.₅HfO₃", "is_an_ordered_model_of_an_alloy": true, "strains_along_the_cell_vectors_in_the_plane_percent": [0.0, 0.0], "principal_strains_in_the_plane_percent": [-0.0, -0.0], "strain_along_the_growth_percent": 0.75, "mean_bonds_A": {"Hf–O": 2.088}, "mean_B_O_B_angles_degrees": {"in the plane": 158.1, "across the plane": 157.0}, "electronic_permittivity_r2scan": 4.23, "share_of_exact_exchange": 0.237, "orbitals_of_the_edges_r2scan": {"valence": {"O 2p": 0.974, "Hf 4f": 0.007, "Ba 5p": 0.014}, "conduction": {"O 2p": 0.031, "Hf 5d": 0.968}}, "gap_eV": {"r²SCAN": 4.459, "HSE06": 5.499, "dielectric-dependent hybrid": 6.123, "that hybrid with spin–orbit coupling": 6.051}, "structure_before_relaxing_A": {"symbols": ["O", "O", "O", "O", "O", "O", "O", "O", "O", "O", "O", "O", "Hf", "Hf", "Hf", "Hf", "Ba", "Ca", "Ba", "Ca"], "cell": [[5.774, 0.0, 0.0], [0.0, 5.774, 0.0], [0.0, 0.0, 8.166]], "positions": [[1.29915, 1.58785, -0.204142], [4.18615, 1.29915, 0.204142], [1.58785, 4.47485, -0.204142], [4.47485, 4.18615, 0.204142], [0.288712, 0.0, 2.0415], [2.598288, 2.887, 2.0415], [1.29915, 1.58785, 4.287142], [4.18615, 1.29915, 3.878858], [1.58785, 4.47485, 4.287142], [4.47485, 4.18615, 3.878858], [-0.288712, 0.0, 6.1245], [3.175712, 2.887, 6.1245], [0.0, 0.0, 0.0], [2.887, 2.887, 0.0], [0.0, 0.0, 4.083], [2.887, 2.887, 4.083], [2.887, 0.0, 2.0415], [0.0, 2.887, 2.0415], [2.887, 0.0, 6.1245], [0.0, 2.887, 6.1245]]}, "structure_after_relaxing_A": {"symbols": ["O", "O", "O", "O", "O", "O", "O", "O", "O", "O", "O", "O", "Hf", "Hf", "Hf", "Hf", "Ba", "Ca", "Ba", "Ca"], "cell": [[5.774, 0.0, 0.0], [0.0, 5.774, 0.0], [0.0, 0.0, 8.227497]], "positions": [[1.201723, 1.685291, 7.836983], [4.137501, 1.250491, 0.001253], [1.636499, 4.523509, 8.226244], [4.572277, 4.088709, 0.390513], [0.187644, 0.374067, 2.056874], [2.511681, 2.701006, 2.056874], [1.201723, 1.685291, 4.504261], [4.137501, 1.250491, 4.112495], [1.636499, 4.523509, 4.115001], [4.572277, 4.088709, 3.723235], [5.586356, -0.374067, 6.170622], [3.262319, 3.072994, 6.170622], [0.0, 0.0, -0.0], [2.887, 2.887, -0.0], [0.0, 0.0, 4.113748], [2.887, 2.887, 4.113748], [2.944923, -0.058482, 2.056874], [0.084972, 2.801061, 2.056874], [2.829077, 0.058482, 6.170622], [-0.084972, 2.972939, 6.170622]]}}, {"material": "Sr₀.₅Ca₀.₅ZrO₃", "is_an_ordered_model_of_an_alloy": true, "strains_along_the_cell_vectors_in_the_plane_percent": [0.56, 0.56], "principal_strains_in_the_plane_percent": [0.56, 0.56], "strain_along_the_growth_percent": -0.19, "mean_bonds_A": {"Zr–O": 2.106}, "mean_B_O_B_angles_degrees": {"in the plane": 151.2, "across the plane": 149.7}, "electronic_permittivity_r2scan": 4.26, "share_of_exact_exchange": 0.235, "orbitals_of_the_edges_r2scan": {"valence": {"O 2p": 0.989, "Zr 4p": 0.01}, "conduction": {"O 2p": 0.03, "Zr 4d": 0.97}}, "gap_eV": {"r²SCAN": 4.356, "HSE06": 5.402, "dielectric-dependent hybrid": 6.009, "that hybrid with spin–orbit coupling": 5.989}, "structure_before_relaxing_A": {"symbols": ["O", "O", "O", "O", "O", "O", "O", "O", "O", "O", "O", "O", "Zr", "Zr", "Zr", "Zr", "Sr", "Ca", "Sr", "Ca"], "cell": [[5.774, 0.0, 0.0], [0.0, 5.774, 0.0], [0.0, 0.0, 8.092969]], "positions": [[1.29915, 1.58785, -0.202335], [4.18615, 1.29915, 0.202335], [1.58785, 4.47485, -0.202335], [4.47485, 4.18615, 0.202335], [0.288685, 0.0, 2.023242], [2.598315, 2.887, 2.023242], [1.29915, 1.58785, 4.248819], [4.18615, 1.29915, 3.84415], [1.58785, 4.47485, 4.248819], [4.47485, 4.18615, 3.84415], [-0.288685, 0.0, 6.069727], [3.175685, 2.887, 6.069727], [0.0, 0.0, 0.0], [2.887, 2.887, 0.0], [0.0, 0.0, 4.046484], [2.887, 2.887, 4.046484], [2.887, 0.0, 2.023242], [0.0, 2.887, 2.023242], [2.887, 0.0, 6.069727], [0.0, 2.887, 6.069727]]}, "structure_after_relaxing_A": {"symbols": ["O", "O", "O", "O", "O", "O", "O", "O", "O", "O", "O", "O", "Zr", "Zr", "Zr", "Zr", "Sr", "Ca", "Sr", "Ca"], "cell": [[5.774, 0.0, 0.0], [0.0, 5.774, 0.0], [0.0, 0.0, 8.104453]], "positions": [[1.176545, 1.712228, 7.661435], [4.075039, 1.188783, 0.298252], [1.698961, 4.585217, 7.806201], [4.597455, 4.061772, 0.443018], [0.454297, 0.278098, 2.026113], [2.323985, 2.943433, 2.026113], [1.176545, 1.712228, 4.495244], [4.075039, 1.188783, 3.753974], [1.698961, 4.585217, 4.350478], [4.597455, 4.061772, 3.609209], [5.319703, -0.278098, 6.07834], [3.450015, 2.830567, 6.07834], [0.0, -0.0, -0.0], [2.887, 2.887, -0.0], [0.0, -0.0, 4.052226], [2.887, 2.887, 4.052226], [2.921576, -0.205947, 2.026113], [-0.03585, 2.669283, 2.026113], [2.852424, 0.205947, 6.07834], [0.03585, 3.104717, 6.07834]]}}], "superlattice": {"thicknesses_A": {"Ba₀.₅Ca₀.₅HfO₃": 22.6, "Sr₀.₅Ca₀.₅ZrO₃": 26.3}, "atoms_held": [1, 3, 6, 8, 11, 14, 17, 20, 23, 26, 29, 31, 34, 36, 39, 42, 45, 48, 51, 53, 56, 59, 63, 66, 70, 73, 76, 79, 82, 85, 89, 92, 95, 98, 102, 105, 108, 111, 115, 118], "structure_before_relaxing_A": {"symbols": ["O", "O", "O", "O", "O", "O", "O", "O", "O", "O", "O", "O", "O", "O", "O", "O", "O", "O", "O", "O", "O", "O", "O", "O", "O", "O", "O", "O", "O", "O", "O", "O", "O", "Hf", "Hf", "Hf", "Hf", "Hf", "Hf", "Hf", "Hf", "Hf", "Hf", "Hf", "Ba", "Ba", "Ba", "Ca", "Ca", "Ca", "Ba", "Ba", "Ca", "Ca", "Ca", "O", "O", "O", "O", "O", "O", "O", "O", "O", "O", "O", "O", "O", "O", "O", "O", "O", "O", "O", "O", "O", "O", "O", "O", "O", "O", "O", "O", "O", "O", "O", "O", "O", "O", "O", "O", "O", "O", "O", "Zr", "Zr", "Zr", "Zr", "Zr", "Zr", "Zr", "Zr", "Zr", "Zr", "Zr", "Zr", "Zr", "Sr", "Sr", "Sr", "Ca", "Ca", "Ca", "Sr", "Sr", "Sr", "Sr", "Ca", "Ca", "Ca"], "cell": [[5.774, 0.0, 0.0], [0.0, 5.774, 0.0], [0.0, 0.0, 48.965089]], "positions": [[1.201723, 1.685291, 48.574575], [1.201723, 1.685291, 7.836983], [1.201723, 1.685291, 16.06448], [4.137501, 1.250491, 8.22875], [4.137501, 1.250491, 16.456247], [1.636499, 4.523509, 48.963836], [1.636499, 4.523509, 8.226244], [1.636499, 4.523509, 16.453741], [4.572277, 4.088709, 8.61801], [4.572277, 4.088709, 16.845507], [0.187644, 0.374067, 2.056874], [0.187644, 0.374067, 10.284371], [0.187644, 0.374067, 18.511868], [2.511681, 2.701006, 2.056874], [2.511681, 2.701006, 10.284371], [2.511681, 2.701006, 18.511868], [1.201723, 1.685291, 4.504261], [1.201723, 1.685291, 12.731758], [1.201723, 1.685291, 20.959255], [4.137501, 1.250491, 4.112495], [4.137501, 1.250491, 12.339992], [4.137501, 1.250491, 20.567489], [1.636499, 4.523509, 4.115001], [1.636499, 4.523509, 12.342498], [1.636499, 4.523509, 20.569995], [4.572277, 4.088709, 3.723235], [4.572277, 4.088709, 11.950732], [4.572277, 4.088709, 20.178229], [5.586356, 5.399933, 6.170622], [5.586356, 5.399933, 14.398119], [3.262319, 3.072994, 6.170622], [3.262319, 3.072994, 14.398119], [3.262319, 3.072994, 22.625616], [0.0, 0.0, 0.0], [0.0, 0.0, 8.227497], [0.0, 0.0, 16.454994], [2.887, 2.887, 8.227497], [2.887, 2.887, 16.454994], [0.0, 0.0, 4.113748], [0.0, 0.0, 12.341245], [0.0, 0.0, 20.568742], [2.887, 2.887, 4.113748], [2.887, 2.887, 12.341245], [2.887, 2.887, 20.568742], [2.944923, 5.715518, 2.056874], [2.944923, 5.715518, 10.284371], [2.944923, 5.715518, 18.511868], [0.084972, 2.801061, 2.056874], [0.084972, 2.801061, 10.284371], [0.084972, 2.801061, 18.511868], [2.829077, 0.058482, 6.170622], [2.829077, 0.058482, 14.398119], [5.689028, 2.972939, 6.170622], [5.689028, 2.972939, 14.398119], [5.689028, 2.972939, 22.625616], [1.176545, 1.712228, 24.208712], [1.176545, 1.712228, 32.313165], [1.176545, 1.712228, 40.417618], [4.075039, 1.188783, 24.949982], [4.075039, 1.188783, 33.054435], [4.075039, 1.188783, 41.158888], [4.075039, 1.188783, 0.298252], [1.698961, 4.585217, 24.353478], [1.698961, 4.585217, 32.457931], [1.698961, 4.585217, 40.562384], [4.597455, 4.061772, 25.094748], [4.597455, 4.061772, 33.199201], [4.597455, 4.061772, 41.303654], [4.597455, 4.061772, 0.443018], [0.454297, 0.278098, 26.677843], [0.454297, 0.278098, 34.782296], [0.454297, 0.278098, 42.886749], [2.323985, 2.943433, 26.677843], [2.323985, 2.943433, 34.782296], [2.323985, 2.943433, 42.886749], [1.176545, 1.712228, 29.146974], [1.176545, 1.712228, 37.251427], [1.176545, 1.712228, 45.35588], [4.075039, 1.188783, 28.405704], [4.075039, 1.188783, 36.510157], [4.075039, 1.188783, 44.61461], [1.698961, 4.585217, 29.002208], [1.698961, 4.585217, 37.106661], [1.698961, 4.585217, 45.211114], [4.597455, 4.061772, 28.260939], [4.597455, 4.061772, 36.365392], [4.597455, 4.061772, 44.469845], [5.319703, 5.495902, 22.625617], [5.319703, 5.495902, 30.73007], [5.319703, 5.495902, 38.834523], [5.319703, 5.495902, 46.938976], [3.450015, 2.830567, 30.73007], [3.450015, 2.830567, 38.834523], [3.450015, 2.830567, 46.938976], [0.0, 0.0, 24.65173], [0.0, 0.0, 32.756183], [0.0, 0.0, 40.860636], [2.887, 2.887, 24.65173], [2.887, 2.887, 32.756183], [2.887, 2.887, 40.860636], [2.887, 2.887, 0.0], [0.0, 0.0, 28.703956], [0.0, 0.0, 36.808409], [0.0, 0.0, 44.912862], [2.887, 2.887, 28.703956], [2.887, 2.887, 36.808409], [2.887, 2.887, 44.912862], [2.921576, 5.568053, 26.677843], [2.921576, 5.568053, 34.782296], [2.921576, 5.568053, 42.886749], [5.73815, 2.669283, 26.677843], [5.73815, 2.669283, 34.782296], [5.73815, 2.669283, 42.886749], [2.852424, 0.205947, 22.625617], [2.852424, 0.205947, 30.73007], [2.852424, 0.205947, 38.834523], [2.852424, 0.205947, 46.938976], [0.03585, 3.104717, 30.73007], [0.03585, 3.104717, 38.834523], [0.03585, 3.104717, 46.938976]]}, "structure_after_relaxing_A": {"symbols": ["O", "O", "O", "O", "O", "O", "O", "O", "O", "O", "O", "O", "O", "O", "O", "O", "O", "O", "O", "O", "O", "O", "O", "O", "O", "O", "O", "O", "O", "O", "O", "O", "O", "Hf", "Hf", "Hf", "Hf", "Hf", "Hf", "Hf", "Hf", "Hf", "Hf", "Hf", "Ba", "Ba", "Ba", "Ca", "Ca", "Ca", "Ba", "Ba", "Ca", "Ca", "Ca", "O", "O", "O", "O", "O", "O", "O", "O", "O", "O", "O", "O", "O", "O", "O", "O", "O", "O", "O", "O", "O", "O", "O", "O", "O", "O", "O", "O", "O", "O", "O", "O", "O", "O", "O", "O", "O", "O", "O", "Zr", "Zr", "Zr", "Zr", "Zr", "Zr", "Zr", "Zr", "Zr", "Zr", "Zr", "Zr", "Zr", "Sr", "Sr", "Sr", "Ca", "Ca", "Ca", "Sr", "Sr", "Sr", "Sr", "Ca", "Ca", "Ca"], "cell": [[5.774, 0.0, 0.0], [0.0, 5.774, 0.0], [0.0, 0.0, 48.965089]], "positions": [[1.233918, 1.648443, 48.564443], [1.201723, 1.685291, 7.836983], [1.189868, 1.689021, 16.077784], [4.137501, 1.250491, 8.22875], [4.136596, 1.249342, 16.503595], [1.690921, 4.545558, 48.727269], [1.636499, 4.523509, 8.226244], [1.640212, 4.525656, 16.428717], [4.572277, 4.088709, 8.61801], [4.570124, 4.081168, 16.832206], [0.230767, 0.32094, 2.059481], [0.187644, 0.374067, 10.284371], [0.226863, 0.325873, 18.51565], [2.464704, 2.756348, 2.062426], [2.511681, 2.701006, 10.284371], [2.482522, 2.758471, 18.522682], [1.183595, 1.686214, 4.500484], [1.201723, 1.685291, 12.731758], [1.254454, 1.649443, 20.96404], [4.133065, 1.248848, 4.055807], [4.137501, 1.250491, 12.339992], [4.128186, 1.201607, 20.515634], [1.629805, 4.51938, 4.157438], [1.636499, 4.523509, 12.342498], [1.690647, 4.536415, 20.795494], [4.560105, 4.083146, 3.745617], [4.572277, 4.088709, 11.950732], [4.644555, 4.03364, 20.145231], [5.571623, 5.408991, 6.174392], [5.586356, 5.399933, 14.398119], [3.26539, 3.053761, 6.171357], [3.262319, 3.072994, 14.398119], [3.406106, 2.942326, 22.601503], [0.01145, -0.004339, -0.016163], [0.0, 0.0, 8.227497], [-0.000629, -0.017125, 16.461147], [2.887, 2.887, 8.227497], [2.877983, 2.883687, 16.460997], [-0.005344, -0.016994, 4.112099], [0.0, 0.0, 12.341245], [0.016517, -0.000248, 20.59096], [2.872662, 2.880873, 4.115234], [2.887, 2.887, 12.341245], [2.93363, 2.88767, 20.586856], [2.933207, 5.684216, 2.04046], [2.944923, 5.715518, 10.284371], [2.939352, 5.691976, 18.538062], [0.058422, 2.745396, 2.13367], [0.084972, 2.801061, 10.284371], [0.06376, 2.751176, 18.456894], [2.831229, 0.060973, 6.168442], [2.829077, 0.058482, 14.398119], [5.690564, 2.979322, 6.179675], [5.689028, 2.972939, 14.398119], [5.790682, 3.053316, 22.530994], [1.169775, 1.7256, 24.166094], [1.176545, 1.712228, 32.313165], [1.176499, 1.713708, 40.412593], [4.067936, 1.180755, 24.871275], [4.075039, 1.188783, 33.054435], [4.075468, 1.188629, 41.154401], [4.110857, 1.174235, 0.067036], [1.731074, 4.617418, 24.404672], [1.698961, 4.585217, 32.457931], [1.700627, 4.587159, 40.569983], [4.6025, 4.064413, 25.087732], [4.597455, 4.061772, 33.199201], [4.599158, 4.062452, 41.301109], [4.661755, 4.022278, 0.443238], [0.439561, 0.298799, 26.662266], [0.454297, 0.278098, 34.782296], [0.447185, 0.291196, 42.887445], [2.337255, 2.91876, 26.665377], [2.323985, 2.943433, 34.782296], [2.328836, 2.920512, 42.882158], [1.175791, 1.717777, 29.141927], [1.176545, 1.712228, 37.251427], [1.175099, 1.713948, 45.377892], [4.071211, 1.186253, 28.407797], [4.075039, 1.188783, 36.510157], [4.07206, 1.178088, 44.659443], [1.703843, 4.59168, 28.976632], [1.698961, 4.585217, 37.106661], [1.72252, 4.602362, 45.153879], [4.602254, 4.0627, 28.252424], [4.597455, 4.061772, 36.365392], [4.599486, 4.061, 44.452338], [5.39089, 5.44937, 22.594637], [5.325996, 5.497143, 30.724506], [5.319703, 5.495902, 38.834523], [5.377024, 5.445155, 46.946294], [3.447149, 2.835853, 30.726174], [3.450015, 2.830567, 38.834523], [3.423625, 2.923692, 46.930123], [0.011882, -0.011653, 24.635117], [0.0, 0.0, 32.756183], [0.000638, 0.002839, 40.859774], [2.881506, 2.88691, 24.634527], [2.887, 2.887, 32.756183], [2.889505, 2.887046, 40.858503], [2.933114, 2.884745, -0.012652], [0.000969, 0.006145, 28.695385], [0.0, 0.0, 36.808409], [0.008522, -0.015278, 44.910813], [2.891425, 2.889234, 28.695612], [2.887, 2.887, 36.808409], [2.882146, 2.883758, 44.906249], [2.926013, 5.575956, 26.655771], [2.921576, 5.568053, 34.782296], [2.924329, 5.571448, 42.891788], [5.749282, 2.682894, 26.665391], [5.73815, 2.669283, 34.782296], [5.742917, 2.674336, 42.881322], [2.873906, 0.162581, 22.611816], [2.852129, 0.205143, 30.721949], [2.852424, 0.205947, 38.834523], [2.870077, 0.168957, 46.926344], [0.034602, 3.104031, 30.726959], [0.03585, 3.104717, 38.834523], [0.027259, 3.058333, 46.997846]]}}, "run_times": ["r²SCAN relaxation of a strained layer in the DFT code, 4 runs (20 atoms): 42 to 66 s each on 16 vCPUs (AMD EPYC, Intel Xeon).", "r²SCAN bands and permittivity of a strained layer in the DFT code, 2 runs (20 atoms): 122 to 170 s each on 16 vCPUs (AMD EPYC, Intel Xeon).", "r²SCAN, HSE06, dielectric-dependent hybrid and spin–orbit levels of a strained layer in the DFT code, 2 runs (20 atoms): 186 to 476 s each on 16 vCPUs (AMD EPYC, Intel Xeon).", "r²SCAN relaxation of the superlattice (120 atoms): 220 s on 16 vCPUs (AMD EPYC)."]}